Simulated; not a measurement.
{"formula": "Y2PtGa", "space_group": "P2_1/m", "property": "plasma frequency and Fermi velocity", "method": {"name": "r²SCAN", "program": "The DFT code and BoltzTraP2 26.3.1", "known_error": "In our tests on 28 metals, its plasma frequencies missed the measured ones by 13% in the median and were mostly too high, most of all in the magnets Fe and FeSn, at 1.7 and 2.6 times the measured."}, "notes": ["BoltzTraP2 interpolated the bands from 834 irreducible k-points. The sums over the Fermi surface are at 300 K, without spin–orbit coupling. The plasma frequency is Drude's, unscreened. All electrons are taken to have one mean free path λ, which isn't calculated. Correlations that make electrons heavier are left out."], "structure": {"cell": {"a": 5.883, "b": 4.401, "c": 7.64, "beta": 111.98}, "sites": [["Y", "2e", 0.1793, 0.25, 0.4132], ["Y", "2e", 0.7273, 0.25, 0.9339], ["Pt", "2e", 0.1522, 0.25, 0.7904], ["Ga", "2e", 0.6172, 0.25, 0.2927]], "relaxed_in": "r²SCAN", "starting_structure": "a calculated one from the Alexandria database"}, "values": {"plasma_frequency_eV": 3.06, "rms_fermi_velocity_1e5_m_per_s": 3.44, "resistivity_times_mean_free_path_1e-16_ohm_m2": 19.4, "lowest_plasma_frequency_eV": 2.55, "highest_plasma_frequency_eV": 3.31, "resistivity_times_mean_free_path_along_best_axis_1e-16_ohm_m2": 17.0, "resistivity_times_mean_free_path_along_worst_axis_1e-16_ohm_m2": 25.4}, "ground_state": {"method": "r²SCAN", "program": "dft", "energy_above_hull_meV_per_atom": 28, "magnetic_order": "none"}, "notes_on_the_results": {"notes": ["The plasma frequency is 3.31 eV at 20° from [101], 3.27 along b and 2.55 at 4° from [10−1], with a root mean square of 3.06. On their own k-mesh, these sums have 0.70 states per eV and atom at the Fermi level.", "The resistivity times λ is 17.0 × 10⁻¹⁶ Ω m² at 21° from [101], 17.7 along b and 25.4 at 5° from [10−1], with a harmonic mean of 19.4."]}, "run_times": {"this_property": ["r²SCAN single point with band energies, 5 runs (8 atoms, 240 k-points): from 11 s (bands at 118 k-points) to 23 s (bands at 834 k-points) on 16 vCPUs (AMD EPYC), summing to 78 s.", "BoltzTraP2, band interpolation and Boltzmann transport, 3 runs (8 atoms, 7 bands): from 3 s (118 irreducible k-points) to 5 s (834 irreducible k-points) on 4 vCPUs (Intel Xeon), summing to 11 s.", "Together these used 22 vCPU-minutes."]}}